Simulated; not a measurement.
{"formula": "Ba2Au3Sb", "space_group": "Fmmm", "property": "optical response and colour of a metal", "method": {"name": "r²SCAN", "program": "dft", "known_error": "In our tests on 21 metals, its reflectance near 633 nm missed the measured one by 4 percentage points in the median, but by 19 to 28 in copper, TiN and AuAl₂, and in an earlier test by 38 in VN."}, "notes": ["The spectrum is that of independent particles, without local fields or spin–orbit coupling. The free electrons' damping isn't calculated, but taken as 0.1 eV. The transitions between bands are smeared by 0.1 eV, and their lifetimes, which would smooth peaks and dips, are left out.", "A reflectance is a flat surface's at normal incidence, and the colour is that of its mirror reflection in daylight. They and ε are means over polarisations. The film is free-standing and has that mean ε, and the sunlight is AM1.5G. The sphere is far smaller than the wavelength, and a value for a range is a mean over photon energy.", "r²SCAN puts the filled d bands of Au too high, so any transitions from them begin too low, in a true metal by some tenths of an eV.", "The lowest plasmon is taken as the first energy at which ε₁ rises through zero with an ε₂ under 2, or under 5 if that zero is sharp. The strongest peak of energy loss can lie far higher. Over 8 eV ε₁ often grazes zero, so the plasmon can be many eV wide, and another zero could have counted. Its energy hasn't been tested against measurement."], "structure": {"cell": {"a": 8.882, "b": 9.66, "c": 16.786}, "sites": [["Ba", "8f", 0.25, 0.25, 0.25], ["Ba", "8g", 0.2366, 0, 0], ["Au", "8i", 0, 0, 0.167], ["Au", "16m", 0, 0.2499, 0.4171], ["Sb", "8i", 0, 0, 0.3351]], "relaxed_in": "r²SCAN", "starting_structure": "a calculated one from the Alexandria database"}, "values": {"unscreened_plasma_energy_of_free_electrons_eV": 2.82, "least_unscreened_plasma_energy_over_polarisations_eV": 1.05, "polarisation_of_plasmon_and_onset": "along b", "lowest_plasmon_eV": 8.6, "interband_onset_eV": null, "reflectance_percent": {"450 nm": 40, "550 nm": 40, "633 nm": 50, "650 nm": 51}, "permittivity_at_633_nm": {"ε1": -1.1, "ε2": 13}, "interband_ε2": {"0.5 eV": 13, "0.75 eV": 25, "1 eV": 16, "1.25 eV": 18, "1.5 eV": 16, "2 eV": 11, "3 eV": 7.3, "5 eV": 7.2}, "plasmonic_quality_−ε1/ε2_at_633_nm": 0.09, "colour_CIELAB": {"L*": 71, "a*": 5, "b*": 3, "C*": 6}, "sunlight_absorbed_by_an_opaque_piece_percent": 54, "daylight_through_a_10_nm_film_percent": 42, "width_of_hyperbolic_range_eV": 0.05, "absorption_of_a_small_sphere_in_water_um2_per_um3": {"400 to 700 nm": 22, "700 to 1350 nm": 5.1}, "mean_interband_ε2_from_800_to_2500_nm": 18}, "ground_state": {"method": "r²SCAN", "program": "dft", "energy_above_hull_meV_per_atom": 50, "magnetic_order": "none"}, "notes_on_the_results": {"notes": ["The free electrons' plasma energy is 2.82 eV (1.1 along a, 3.4 along b and 3.4 along c). The plasmon is given for light polarised along b, where the crystal conducts best. That polarisation's ε₁ first rises through zero at 0.51 eV, but with an ε₂ of 28 that is too damped to count as a plasmon. The lowest zero that is sharp, or has little loss, is the plasmon at 8.60 eV.", "Up to 8 eV, the mean ε₂ of the transitions between bands has local peaks of 25 at 0.8 eV and 7.8 at 4.3 eV. For light polarised along b, the ε₂ of the transitions between bands is already over 1 at 0.3 eV, the lowest energy that is looked at, so no onset is given. A clear window, in which it stays under 1 just above the plasmon, is looked for only where the plasmon lies under 5 eV.", "At 633 nm, by axis, ε is 6.4 + 12i along a, −4.7 + 15i along b and −5.1 + 11i along c. Depending on the polarisation, it reflects 40% along a, 56% along b and 56% along c, a contrast of 17 points by the unrounded values.", "Between 0.5 and 5 eV, a small sphere of it in water absorbs with its most prominent peak at 3.09 eV, where its cross-section for each volume is 37 μm² per μm³ and ε is −0.41 + 6.8i for the polarisation that absorbs most. By 5 eV that cross-section has risen further, to 60. The sphere's plasmon needs ε₁ near −3.5 and a small ε₂.", "From 0.36 eV to 0.41 eV the crystal is hyperbolic: ε₁ is negative for one polarisation and positive for another, and in both larger in size than ε₂. The loss matters least at 0.38 eV, where ε is 5.3 + 3.8i along a, −32 + 30i along b and −39 + 31i along c. Its lower end is set by the positive ε₁, and just beyond it ε is 4.1 + 4.3i along a. Its upper end is set by the negative ε₁, and just beyond it ε is −25 + 27i along c."]}, "run_times": {"this_property": ["r²SCAN single point with independent-particle optics (12 atoms, 189 k-points, 210 bands, k·p interpolation between the k-points): 3.0 min on 4 vCPUs (AMD EPYC)."]}}